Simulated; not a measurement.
{"formula": "Mg2CoIr5B2", "space_group": "P4/mbm", "property": "surface energy and work function", "of": {"face": "(0 0 1)", "terminations": ["Mg2CoB2, with 5 Ir at 1.45 Å beneath it as cut", "5 Ir, with Mg2CoB2 at 1.46 Å beneath it as cut"]}, "method": {"name": "r²SCAN on a slab", "program": "dft", "known_error": "In our r²SCAN tests on four faces of Fe and Ni, work functions were 0.25 to 1.0 eV too low, and Fe's mean surface energy matched measurement; other magnets' are untested."}, "notes": ["The slab was started in the crystal's magnetic order, and no other was tried at the face.", "The surface stress is rough: in our test on one face of a metal, it went from 0.8 to 1.9 N/m with the mesh and the thickness.", "The moments are sizes, for each element's outermost atoms, however deep those lie. Each is within a sphere whose radius is about 0.4 of its atom's shortest bond, so a change in that bond at the face changes the value by that alone.", "The cut breaks 22.8 Mg–Ir (2.75 to 2.93 Å), 13.7 Ir–B (2.15 to 2.22 Å), 11.4 Ir–Ir (2.91 Å), 9.1 Co–Ir (2.57 Å), 4.6 Mg–Mg (2.91 Å) and 2.3 Co–Co (2.91 Å) bonds per nm², for the two new faces together.", "The slab's two sides differ, so its energy and stress are their means, and any pair of numbers is in the order of the terminations.", "The slab is bare and stoichiometric. A learned potential (PET-OMat) chose its cut and starting positions, from which r²SCAN relaxed it, with its middle held. A reconstruction may have been missed, and no other thickness was tried.", "The values leave out spin–orbit coupling.", "The remaining notes are on the crystal's structure and ground state.", "r²SCAN can give a metal moments that are too large, or that the real one lacks, and can choose the wrong order."], "structure": {"cell": {"a": 9.376, "c": 2.908}, "sites": [["Mg", "4g", 0.1764, 0.6764, 0], ["Co", "2a", 0, 0, 0], ["Ir", "2c", 0, 0.5, 0.5], ["Ir", "8j", 0.0713, 0.2144, 0.5], ["B", "4g", 0.3735, 0.8735, 0]], "relaxed_in": "r²SCAN", "starting_structure": "a calculated one from the Materials Project", "slab": {"atoms": 80, "thickness_A": 11.6, "surface_cell": {"a": 9.38, "b": 9.38, "gamma": 90.0}}}, "values": {"mean_surface_energy_J_per_m2": 2.72, "work_function_eV": [3.21, 4.84], "mean_tensile_surface_stress_averaged_over_directions_N_per_m": 1.9, "outer_atoms_move_out_from_slab_middle_A": [{"Mg": -0.06, "Co": -0.1, "B": -0.14}, {"Ir": -0.12}], "moment_within_spheres_of_topmost_atoms_μB": [{"Co": 2.3}, {"Co": 2.18}], "their_moment_within_spheres_in_the_crystal_μB": [{"Co": 2.3}, {"Co": 2.3}]}, "ground_state": {"method": "r²SCAN", "program": "dft", "energy_above_hull_meV_per_atom": 0, "magnetic_order": "antiferromagnetic"}, "notes_on_the_results": {"notes": ["Another cut of this face gives 2.65 J/m²."]}, "run_times": {"this_property": ["The learned potential PET-OMat, first guess at the structure, which DFT may not use (40 atoms): 9 s on 4 vCPUs (Intel Xeon).", "The learned potential PET-OMat, screening and relaxations of candidate slabs, 3 runs (at most 96 atoms): from 37 s (1 face) to 72 s (3 faces) on 16 vCPUs (Intel Xeon), summing to 2.5 min.", "r²SCAN relaxation in a fixed cell, 5 runs (80 atoms, spin-polarised, cell with vacuum, 6 steps): from 92 s (16 k-points) to 46 min (28 k-points) on 16 vCPUs, summing to 69 min.", "r²SCAN single point, 8 runs (spin-polarised): from 98 s (80 atoms, 36 k-points, cell with vacuum) to 9.9 min (80 atoms, 50 k-points, cell with vacuum) on 16 vCPUs, summing to 36 min.", "Together these used 29 vCPU-hours.", "These runs were for 5 cuts of its faces together."]}}